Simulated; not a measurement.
{"formula": "CaSnSeS", "space_group": "Pmm2", "property": "Seebeck coefficient against doping and temperature", "of": {"carriers": "electrons"}, "method": {"name": "Boltzmann equation at a constant relaxation time, on r²SCAN's bands with spin–orbit coupling and without rVV10", "program": "The DFT code and BoltzTraP2 26.3.1", "known_error": "In our tests on six undoped semimetals at 300 K, it had the wrong sign in four, and missed the measured coefficients by 9 to 177 μV/K. In later tests with the DFT code on ScAs and WSi₂, whose bands overlap by over 1 eV, it had the right signs, and missed their small coefficients by up to 7 μV/K. In our tests on 18 doped crystals with gaps under 1 eV in r²SCAN, it missed 76 measured coefficients by 24 μV/K in the median, and nine in ten by under 100."}, "notes": ["BoltzTraP2 interpolated the bands from 430 k-points that symmetry leaves distinct, and misses further points near the edges by about 2 meV.", "The undoped values hang on the gap, and the coefficient above all on the assumption that electrons and holes have the same relaxation time.", "Each mass is that of one parabolic band with as many electrons and the same conductivity or Seebeck coefficient. Those are of the electrons alone, and count the undoped crystal's own among them.", "The values without an axis are for grains of all orientations side by side.", "While one sign of carrier conducts, the coefficient depends on how the relaxation time changes with energy, and not on its length. The second set of values has scattering in proportion to the density of states, which in doped crystals missed measurements by more, nearly always falling short, and sometimes had the wrong sign.", "Doping only moves the Fermi level in the static crystal's bands, which is crude at 10²¹ per cm³. Phonon drag and polarons are left out, and whether the crystal can be so doped or so heated isn't calculated.", "The remaining notes are on the crystal's structure and ground state.", "With spin–orbit coupling a gap in r²SCAN+rVV10 is usually too narrow, so it needn't be nearer the real one than the gap without."], "caution": "Some of these results are doubtful; see the notes after them.", "values": {"net_doping_per_cm3": [1e+18, 1e+19, 1e+20, 1e+21], "seebeck_coefficient_microvolt_per_K": {"300 K": [-84, -94, -55, null], "600 K": [10, -134, -105, null], "900 K": [25, -69, -150, null]}, "seebeck_coefficient_with_scattering_by_density_of_states_microvolt_per_K": {"300 K": [31, -32, -14, null], "600 K": [40, -6, -17, null], "900 K": [40, 25, -20, null]}, "seebeck_coefficient_by_axis_microvolt_per_K": {"a": {"300 K": [-98, -108, -61, null], "600 K": [-47, -170, -111, null], "900 K": [-50, -136, -153, null]}, "b": {"300 K": [9, -81, -50, null], "600 K": [130, -45, -110, null], "900 K": [152, 76, -172, null]}, "c": {"300 K": [-140, -90, -52, null], "600 K": [-61, -151, -98, null], "900 K": [-48, -123, -138, null]}}, "conductivity_over_relaxation_time_1e18_per_ohm_m_s": {"300 K": [0.45, 1.8, 11, null], "600 K": [1.3, 1.9, 11, null], "900 K": [2.7, 2.8, 10, null]}, "conductivity_over_relaxation_time_by_axis_1e18_per_ohm_m_s": {"a": {"300 K": [0.39, 1.8, 14, null], "600 K": [1.1, 1.9, 14, null], "900 K": [2.4, 2.8, 13, null]}, "b": {"300 K": [0.39, 1.1, 4.9, null], "600 K": [1.3, 1.2, 5.0, null], "900 K": [3.0, 2.5, 5.5, null]}, "c": {"300 K": [0.56, 2.6, 15, null], "600 K": [1.4, 2.4, 14, null], "900 K": [2.7, 3.2, 13, null]}}, "undoped_seebeck_coefficient_microvolt_per_K": {"300 K": 19, "600 K": 38, "900 K": 36}, "undoped_seebeck_coefficient_with_scattering_by_density_of_states_microvolt_per_K": {"300 K": 68, "600 K": 45, "900 K": 41}, "undoped_seebeck_coefficient_by_axis_microvolt_per_K": {"a": {"300 K": 6, "600 K": -17, "900 K": -39}, "b": {"300 K": 106, "600 K": 147, "900 K": 158}, "c": {"300 K": -63, "600 K": -34, "900 K": -37}}, "undoped_conductivity_over_relaxation_time_1e18_per_ohm_m_s": {"300 K": 0.41, "600 K": 1.3, "900 K": 2.7}, "undoped_conductivity_over_relaxation_time_by_axis_1e18_per_ohm_m_s": {"a": {"300 K": 0.35, "600 K": 1.1, "900 K": 2.4}, "b": {"300 K": 0.45, "600 K": 1.5, "900 K": 3.1}, "c": {"300 K": 0.42, "600 K": 1.3, "900 K": 2.7}}, "undoped_carriers_of_each_sign_per_cm3": {"300 K": 6.8e+17, "600 K": 3e+18, "900 K": 8.2e+18}, "fermi_level_above_the_conduction_band_bottom_eV": {"300 K": [-0.01, 0.08, 0.26, null], "600 K": [-0.03, 0.04, 0.24, null], "900 K": [-0.04, 0.0, 0.21, null]}, "conductivity_mass_in_electron_masses": {"300 K": [0.12, 0.15, 0.25, null], "600 K": [0.17, 0.18, 0.26, null], "900 K": [0.21, 0.22, 0.27, null]}, "seebeck_mass_in_electron_masses": {"300 K": [0.15, 0.16, 0.4, null], "600 K": [0.2, 0.22, 0.41, null], "900 K": [0.3, 0.31, 0.46, null]}, "highest_power_factor_over_relaxation_time_1e10_W_per_m_K2_s": {"300 K": 4.8, "600 K": 21, "900 K": 48}, "doping_at_that_power_factor_per_cm3": {"300 K": 5e+20, "600 K": 5e+20, "900 K": 6e+20}, "seebeck_coefficient_at_that_power_factor_microvolt_per_K": {"300 K": -35, "600 K": -69, "900 K": -102}, "with_a_coefficient_of_at_least_100_microvolt_per_K": {"highest_power_factor_over_relaxation_time_1e10_W_per_m_K2_s": {"300 K": 1.6, "600 K": 12}, "doping_at_that_power_factor_per_cm3": {"300 K": 8e+18, "600 K": 1e+20}, "seebeck_coefficient_at_that_power_factor_microvolt_per_K": {"300 K": -101, "600 K": -100}}, "gap_of_these_bands_eV": 0.02}, "structure": {"cell": {"a": 4.124, "b": 5.866, "c": 4.182}, "sites": [["Ca", "1a", 0, 0, 0], ["Sn", "1d", 0.5, 0.5, 0.4677], ["Se", "1c", 0.5, 0, 0.497], ["S", "1b", 0, 0.5, 0.033]], "relaxed_in": "r²SCAN+rVV10", "starting_structure": "a calculated one from the Alexandria database"}, "ground_state": {"method": "r²SCAN+rVV10", "program": "dft", "energy_above_hull_meV_per_atom": 82, "magnetic_order": "none"}, "notes_on_the_results": {"notes": ["The undoped crystal's own electrons and holes change the coefficient by 10 μV/K or more up to 10¹⁸ per cm³ at 300 K, up to 10¹⁹ at 600 K and up to 10¹⁹ at 900 K, and the second set's often at heavier doping and lower temperature too. Those values, of which some even have their sign reversed, hang on the gap, and on giving electrons and holes the same relaxation time. r²SCAN usually makes a gap too narrow. HSE06 gives these bands a gap of 0.13 eV.", "The bands have a gap of 0.02 eV, against a gap of 0.13 eV without spin–orbit coupling. A narrow gap or an overlap can change much with the method, and these results with it.", "Within 0.3 eV of their bottom, the conduction bands have minima at a point near k = (0, 0.43, 0.5) (2 valleys, in one spin–orbit branch), at a point near k = (0.49, 0.48, 0) (one valley, in one spin–orbit branch, 0.12 eV higher) and at a point near k = (0, 0.4, 0.5) (2 valleys, in one spin–orbit branch, 0.17 eV higher). Here k is in the reciprocal axes of the conventional cell. Valleys with a barrier of under 15 meV between them count as one. Where the coupling parts the spins, a valley that is named for a point may lie beside it.", "A null Seebeck coefficient at one doping is where the Fermi level would lie over 0.5 eV beyond the gap, which wasn't calculated.", "The highest power factor is sought among the dopings of 10¹⁷ to 10²¹ per cm³ that give the coefficient the carriers' own sign, and leave the Fermi level within 0.5 eV of the gap. At 300, 600 and 900 K it is still rising at one of those limits. At 300 and 600 K its coefficient is under 100 μV/K in size, so the carriers' own conduction of heat would leave a poor thermoelectric.", "The remaining notes are on the crystal's structure and ground state.", "In r²SCAN+rVV10, a gap as narrow as this crystal's is often half the real one, or less."]}, "run_times": {"this_property": ["r²SCAN single point, 2 runs (4 atoms): 7 s (96 k-points) and 10 s (392 k-points) on 4 vCPUs (AMD EPYC).", "r²SCAN single point with band energies, 3 runs (4 atoms, 216 k-points): from 8 s (bands at 11 k-points) to 22 s (bands at 222 k-points) on 4 vCPUs (AMD EPYC), summing to 39 s.", "r²SCAN+SOC single point with band energies, 4 runs (4 atoms, 200 k-points): from 13 s (bands at 80 k-points) to 18 s (bands at 106 k-points) on 16 vCPUs (Intel Xeon), summing to 61 s.", "BoltzTraP2, band interpolation and Boltzmann transport (4 atoms, 6 bands, 430 irreducible k-points): 26 s on 4 vCPUs (AMD EPYC).", "BoltzTraP2, band interpolation and search for valleys (4 atoms, 6 bands, 430 irreducible k-points): 25 s on 4 vCPUs (AMD EPYC).", "Together these used 23 vCPU-minutes."]}}